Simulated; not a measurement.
{"material": "amorphous SiO₂/largely crystalline HfO₂ with an oxide layer of 50% La and 50% Nb", "family": "dipole layers between amorphous silica and largely crystalline hafnia", "design": {"dopant": "La", "codopant": "Nb", "share": 50}, "added_cations_1e14_per_cm2": {"La": 3.63, "Nb": 3.63}, "method": "Learned potentials made this structure. NEP89 quenched the two films, and PET-MAD relaxed them, and then, with every mass set to 25 u, melted the middle of the stack at 5000 K, held it at 3200 K for 4.5 ps, cooled it to 1400 K in 9 ps and then to 100 K, and relaxed it. r²SCAN at 500 eV (PAW, Γ point, dipole correction) then relaxed it for up to 12 steps, towards 0.12 eV/Å. Atoms tagged 0 stayed where the potentials put them, and those tagged 2 moved as one body. The undoped stacks' and crystalline oxides' values were calculated beforehand in the DFT code, with the same PAW files. A threshold shift is the vacuum step of a blank, which is the same stack with a layer of HfO₂, less this stack's.", "check_against_measurements": "This method missed its check: for six elements, differences between mean shifts were 0.32 V off, where 0.25 was allowed and predicting no change gives 0.44. That supports a large change's direction, and not its size. The other quantities are unchecked. No measured shift was compared for Nb.", "limits": "There is no silicon channel, gate metal or fixed charge, and the layer was put at the interface by hand. The potentials have no explicit long-range electrostatics. PET-MAD's energies favour large dipoles more than r²SCAN's do, so it probably exaggerates differences between layers. The slab's free faces can set its gap. The melt's height is fixed by an assumed volume for each oxide, which the added thickness mostly repeats.", "note": "This is one small glass. Its step scatters from glass to glass by 0.6 to 1.2 V, depending on the layer, so only the mean of many is a prediction. A state's shares are as the DFT code divides it among the atoms, and another division would give other shares.", "zero_of_the_shifts": "The blank only adds HfO₂ to HfO₂, which should shift nothing, yet its vacuum step lies 0.26 ± 0.05 V from that of the stack with no layer, for an unknown cause. So the zero of these shifts is unsure by about that much, and those from the blank were mostly more negative than the measured ones.", "threshold_shift_of_all_cells_V": {"mean": -0.347, "standard_error": 0.067, "cells": 127, "mean_from_the_stack_with_no_layer": -0.077}, "r2SCAN": {"vacuum_step_hafnia_less_silica_eV": -1.855, "slab_gap_eV": 3.365, "highest_filled_state_shares": {"Si": 0.0, "O": 0.94, "Hf": 0.01, "Nb": 0.01, "La": 0.03}, "lowest_empty_state_shares": {"Si": 0.01, "O": 0.3, "Hf": 0.03, "Nb": 0.65, "La": 0.01}, "threshold_shift_V": -0.227, "largest_force_left_eV_per_angstrom": 0.082, "dopants": {"La": {"effective_coordination_number": 4.9, "oxygen_bond_angstrom": 2.38, "share_of_its_oxygens_on_Si": 0.38, "share_of_its_oxygens_on_Hf": 0.62}, "Nb": {"effective_coordination_number": 4.98, "oxygen_bond_angstrom": 1.945, "share_of_its_oxygens_on_Si": 0.15, "share_of_its_oxygens_on_Hf": 0.75}}, "Si_O_Si_bridges": 42, "oxygens_on_one_Si": 12, "O_O_bonds": 0}, "structure_from_the_learned_potentials": {"cell_angstrom": [10.5, 10.5, 30.0], "elements": "Si Si Si O O Si O Si O O O O O Si O Si O Si O O O Si O O Si O O O O O Si Si Si O Si Si O Si O O O O Si O Si O O O O O Si Si O O O Si Si O O O Si O O Si O O O O O O O O Hf O O O Hf O O O O O O O O O O O Hf Hf O O O O Hf O Hf Hf Hf Hf Hf O O O O Hf O Hf O Hf Hf O O O O Hf O O Hf O Hf Hf Hf O O Hf Hf O Hf Hf O O O O Hf O O O O O O O O O O O O Nb O O Nb La O O O O O O O La Nb O Nb La O La O O", "tags": "100000100111101010100010000011111100110000011010001111111110111101101000122212212212222111111221112121211212122211211122211221112212212111221221111111111111111111111111", "positions_angstrom": [[6.291, 4.761, 15.438], [4.351, 6.326, 9.002], [2.448, 8.462, 8.153], [2.838, 4.144, 6.313], [7.627, 9.33, 5.455], [5.653, 1.527, 7.902], [5.074, 0.907, 9.254], [7.677, 0.293, 6.15], [6.146, 0.677, 6.583], [7.286, 3.377, 10.761], [6.325, 5.794, 11.849], [3.479, 2.428, 12.459], [4.249, 6.244, 13.4], [7.079, 5.138, 6.255], [7.201, 9.552, 10.873], [1.261, 4.443, 6.563], [1.883, 3.665, 10.623], [0.442, 7.311, 6.504], [4.081, 6.436, 10.637], [1.574, 8.473, 6.77], [0.241, 3.421, 5.762], [9.214, 2.897, 6.078], [8.996, 2.375, 12.394], [8.537, 1.519, 5.419], [8.112, 7.9, 6.085], [5.745, 7.101, 8.844], [7.882, 7.853, 7.706], [10.353, 6.924, 7.955], [9.876, 3.625, 10.147], [9.55, 10.255, 12.03], [0.12, 7.46, 9.479], [8.798, 9.89, 10.639], [7.915, 6.254, 11.723], [0.471, 6.038, 10.249], [7.291, 6.694, 8.695], [4.309, 4.074, 6.992], [5.525, 8.184, 12.525], [5.815, 9.684, 11.747], [3.362, 9.729, 8.501], [4.557, 2.524, 7.304], [8.149, 4.062, 5.694], [8.451, 0.153, 7.567], [8.473, 1.536, 8.436], [9.556, 8.586, 10.016], [3.792, 0.098, 9.78], [7.405, 5.312, 7.847], [1.48, 8.343, 9.444], [3.285, 7.091, 8.067], [7.002, 2.208, 8.506], [9.685, 7.836, 5.651], [4.939, 6.626, 12.016], [8.758, 3.569, 11.307], [8.05, 6.503, 10.098], [3.569, 7.425, 15.462], [8.817, 4.968, 12.151], [10.462, 0.528, 15.717], [10.022, 1.161, 12.683], [8.939, 0.838, 9.845], [9.94, 0.877, 14.252], [4.376, 4.826, 8.426], [2.262, 2.262, 11.417], [5.12, 0.882, 16.922], [0.988, 1.643, 12.22], [0.711, 4.464, 9.785], [0.984, 4.418, 8.182], [2.664, 1.117, 10.299], [4.426, 9.613, 10.883], [9.368, 2.627, 7.676], [1.398, 1.323, 15.934], [7.318, 6.586, 5.521], [1.026, 5.926, 5.925], [5.529, 4.662, 6.066], [1.174, 9.741, 20.417], [3.797, 6.412, 22.759], [6.284, 1.166, 24.518], [3.797, 9.912, 22.76], [4.265, 1.341, 18.896], [6.326, 6.413, 22.561], [1.079, 6.408, 22.582], [5.134, 4.74, 20.888], [6.283, 4.664, 24.515], [3.484, 1.158, 24.578], [2.863, 10.372, 19.531], [8.724, 8.16, 24.581], [1.038, 4.659, 24.538], [6.284, 8.169, 24.511], [9.053, 2.905, 22.766], [5.284, 8.173, 17.156], [6.556, 9.971, 20.473], [1.414, 3.165, 16.847], [5.057, 8.272, 20.865], [5.419, 3.056, 18.795], [4.57, 6.412, 19.002], [6.326, 9.919, 22.557], [2.336, 6.41, 24.161], [7.798, 9.67, 17.905], [3.86, 8.408, 18.919], [9.496, 1.244, 18.788], [10.171, 1.157, 23.061], [9.005, 8.173, 18.792], [7.577, 9.91, 24.146], [4.754, 5.013, 16.006], [1.08, 9.91, 22.58], [7.97, 0.84, 20.097], [2.382, 9.732, 14.447], [2.335, 2.908, 24.161], [4.983, 9.735, 15.028], [10.168, 4.657, 23.064], [10.094, 6.38, 18.956], [7.576, 6.41, 24.148], [2.335, 9.91, 24.162], [9.053, 9.908, 22.764], [10.319, 8.17, 20.934], [2.512, 8.762, 17.426], [6.328, 2.908, 22.558], [1.268, 3.051, 20.492], [2.234, 7.901, 20.078], [3.209, 2.741, 17.594], [7.576, 2.907, 24.147], [3.484, 8.159, 24.577], [4.915, 4.662, 23.042], [5.383, 7.792, 14.682], [6.098, 6.486, 20.386], [1.081, 2.904, 22.579], [3.799, 2.911, 22.762], [0.878, 6.36, 20.455], [3.892, 4.389, 18.97], [0.207, 1.166, 20.814], [4.914, 8.163, 23.04], [4.916, 1.162, 23.041], [2.481, 5.164, 17.335], [1.04, 8.161, 24.538], [8.722, 4.657, 24.579], [8.721, 3.18, 18.742], [10.169, 8.16, 23.063], [6.745, 6.224, 14.834], [10.345, 9.781, 18.882], [0.05, 9.374, 15.84], [1.04, 1.161, 24.538], [8.726, 1.156, 24.58], [10.402, 4.567, 21.002], [9.054, 6.409, 22.769], [3.483, 4.661, 24.576], [8.533, 6.952, 17.21], [2.21, 4.918, 19.995], [5.807, 0.488, 12.661], [9.473, 1.153, 16.811], [2.935, 5.531, 15.594], [0.702, 2.432, 18.646], [7.366, 4.527, 16.657], [6.187, 9.737, 16.818], [5.826, 2.829, 12.3], [5.323, 9.934, 18.873], [7.544, 8.118, 20.151], [8.361, 7.438, 12.676], [1.189, 6.78, 15.263], [5.292, 1.09, 20.827], [6.197, 3.528, 14.424], [7.506, 5.416, 19.466], [8.958, 7.457, 14.885], [1.888, 8.518, 15.702], [3.159, 2.645, 20.101], [8.758, 4.995, 17.864], [3.775, 1.084, 14.81], [2.188, 3.942, 15.004], [7.038, 3.124, 20.361], [7.188, 8.82, 15.342], [10.249, 4.422, 16.905]]}, "structure_after_r2SCAN": {"cell_angstrom": [10.5, 10.5, 30.0], "elements": "Si Si Si O O Si O Si O O O O O Si O Si O Si O O O Si O O Si O O O O O Si Si Si O Si Si O Si O O O O Si O Si O O O O O Si Si O O O Si Si O O O Si O O Si O O O O O O O O Hf O O O Hf O O O O O O O O O O O Hf Hf O O O O Hf O Hf Hf Hf Hf Hf O O O O Hf O Hf O Hf Hf O O O O Hf O O Hf O Hf Hf Hf O O Hf Hf O Hf Hf O O O O Hf O O O O O O O O O O O O Nb O O Nb La O O O O O O O La Nb O Nb La O La O O", "tags": "100000100111101010100010000011111100110000011010001111111110111101101000122212212212222111111221112121211212122211211122211221112212212111221221111111111111111111111111", "positions_angstrom": [[5.932, 4.816, 15.412], [4.351, 6.326, 9.002], [2.448, 8.462, 8.153], [2.838, 4.144, 6.313], [7.627, 9.33, 5.455], [5.653, 1.527, 7.902], [5.043, 0.942, 9.258], [7.677, 0.293, 6.15], [6.146, 0.677, 6.583], [7.179, 3.496, 10.707], [6.239, 5.835, 11.832], [3.378, 2.379, 12.456], [4.09, 6.366, 13.333], [7.079, 5.138, 6.255], [7.156, 9.53, 10.787], [1.261, 4.443, 6.563], [1.824, 3.667, 10.621], [0.442, 7.311, 6.504], [4.024, 6.47, 10.61], [1.574, 8.473, 6.77], [0.241, 3.421, 5.762], [9.214, 2.897, 6.078], [8.852, 2.395, 12.284], [8.537, 1.519, 5.419], [8.112, 7.9, 6.085], [5.745, 7.101, 8.844], [7.882, 7.853, 7.706], [10.353, 6.924, 7.955], [9.804, 3.684, 10.118], [9.459, 10.26, 12.025], [0.117, 7.466, 9.477], [8.757, 9.879, 10.614], [7.829, 6.275, 11.715], [0.463, 6.051, 10.251], [7.291, 6.694, 8.695], [4.309, 4.074, 6.992], [5.479, 8.226, 12.496], [5.803, 9.698, 11.712], [3.362, 9.729, 8.501], [4.557, 2.524, 7.304], [8.149, 4.062, 5.694], [8.451, 0.153, 7.567], [8.473, 1.536, 8.436], [9.548, 8.589, 10.01], [3.755, 0.128, 9.769], [7.405, 5.312, 7.847], [1.475, 8.348, 9.44], [3.285, 7.091, 8.067], [7.002, 2.208, 8.506], [9.685, 7.836, 5.651], [4.869, 6.692, 11.988], [8.658, 3.637, 11.248], [8.034, 6.511, 10.1], [3.258, 7.472, 15.364], [8.732, 4.993, 12.156], [10.206, 0.576, 15.652], [9.888, 1.203, 12.621], [8.935, 0.836, 9.838], [9.731, 1.012, 14.198], [4.376, 4.826, 8.426], [2.171, 2.249, 11.39], [4.821, 0.964, 16.85], [0.867, 1.661, 12.165], [0.67, 4.481, 9.776], [0.984, 4.418, 8.182], [2.593, 1.128, 10.258], [4.382, 9.67, 10.894], [9.368, 2.627, 7.676], [1.15, 1.342, 15.896], [7.318, 6.586, 5.521], [1.026, 5.926, 5.925], [5.529, 4.662, 6.066], [0.841, 9.771, 20.315], [3.457, 6.448, 22.661], [5.944, 1.202, 24.42], [3.457, 9.948, 22.662], [3.91, 1.386, 18.807], [5.986, 6.449, 22.463], [0.739, 6.444, 22.484], [4.778, 4.786, 20.8], [5.943, 4.7, 24.417], [3.144, 1.195, 24.481], [2.54, 10.409, 19.481], [8.384, 8.196, 24.483], [0.698, 4.695, 24.44], [5.944, 8.205, 24.413], [8.713, 2.942, 22.668], [4.998, 8.207, 17.033], [6.205, 10.007, 20.37], [1.052, 3.205, 16.762], [4.7, 8.316, 20.768], [5.07, 3.099, 18.694], [4.235, 6.463, 18.891], [5.986, 9.955, 22.459], [1.996, 6.446, 24.064], [7.487, 9.737, 17.844], [3.528, 8.453, 18.799], [9.168, 1.275, 18.727], [9.831, 1.193, 22.963], [8.661, 8.219, 18.725], [7.237, 9.947, 24.048], [4.406, 5.122, 15.975], [0.74, 9.947, 22.482], [7.628, 0.87, 20.03], [2.122, 9.818, 14.303], [1.995, 2.944, 24.063], [4.723, 9.808, 14.953], [9.828, 4.693, 22.966], [9.731, 6.395, 18.883], [7.236, 6.446, 24.05], [1.995, 9.946, 24.064], [8.713, 9.944, 22.666], [9.974, 8.205, 20.841], [2.289, 8.974, 17.267], [5.988, 2.945, 22.46], [0.938, 3.102, 20.401], [1.864, 7.935, 19.898], [2.86, 2.798, 17.504], [7.236, 2.943, 24.049], [3.144, 8.196, 24.48], [4.575, 4.698, 22.944], [5.123, 7.822, 14.674], [5.741, 6.52, 20.286], [0.741, 2.94, 22.481], [3.459, 2.947, 22.664], [0.534, 6.394, 20.353], [3.541, 4.434, 18.852], [-0.137, 1.198, 20.715], [4.574, 8.2, 22.942], [4.576, 1.198, 22.943], [2.087, 5.216, 17.273], [0.7, 8.197, 24.44], [8.382, 4.693, 24.481], [8.407, 3.208, 18.685], [9.829, 8.196, 22.966], [6.473, 6.244, 14.798], [10.032, 9.811, 18.785], [-0.22, 9.427, 15.735], [0.7, 1.197, 24.44], [8.386, 1.192, 24.482], [10.065, 4.607, 20.912], [8.714, 6.445, 22.671], [3.143, 4.697, 24.478], [8.181, 6.996, 17.163], [1.872, 4.962, 19.907], [5.871, 0.506, 12.61], [9.214, 1.201, 16.744], [2.547, 5.602, 15.536], [0.378, 2.482, 18.569], [7.004, 4.562, 16.636], [5.876, 9.805, 16.728], [5.78, 2.801, 12.267], [4.99, 9.972, 18.756], [7.186, 8.154, 20.064], [8.255, 7.474, 12.655], [0.895, 6.85, 15.199], [4.947, 1.125, 20.728], [5.819, 3.558, 14.422], [7.164, 5.444, 19.416], [8.708, 7.496, 14.875], [1.652, 8.625, 15.562], [2.823, 2.701, 20.005], [8.415, 5.026, 17.81], [3.506, 1.212, 14.78], [1.868, 3.983, 14.938], [6.672, 3.149, 20.255], [6.914, 8.872, 15.297], [9.891, 4.472, 16.816]]}, "run_times": ["melt and quench of 2 cells with the learned potential PET-MAD, 64 runs (168 atoms): 2,417 to 5,120 s each on 4 vCPUs (AMD EPYC, Intel Xeon).", "r²SCAN relaxation, 127 runs (168 atoms): 125 to 1,059 s each on 16 vCPUs (AMD EPYC, Intel Xeon).", "HSE06 single point, 4 runs (168 atoms): 414 to 1,059 s each on 16 vCPUs (AMD EPYC, Intel Xeon)."]}